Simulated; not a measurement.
{"formula": "LaMn4P12", "space_group": "Im-3", "property": "plasma frequency and Fermi velocity", "method": {"name": "r²SCAN", "program": "The DFT code and BoltzTraP2 26.3.1", "known_error": "In our tests on 28 metals, its plasma frequencies missed the measured ones by 13% in the median and were mostly too high, most of all in the magnets Fe and FeSn, at 1.7 and 2.6 times the measured."}, "notes": ["BoltzTraP2 interpolated the bands from 2203 irreducible k-points. The sums over the Fermi surface are at 300 K, without spin–orbit coupling. The plasma frequency is Drude's, unscreened. All electrons are taken to have one mean free path λ, which isn't calculated. Correlations that make electrons heavier are left out.", "These are the figures of the magnetic order that is given, and can change much with that order.", "The remaining notes are on the crystal's structure and ground state.", "r²SCAN can give a metal moments that are too large, or that the real one lacks, and can choose the wrong order."], "structure": {"cell": {"a": 7.973}, "sites": [["La", "2a", 0, 0, 0], ["Mn", "8c", 0.25, 0.25, 0.25], ["P", "24g", 0, 0.146, 0.3547]], "relaxed_in": "r²SCAN", "starting_structure": "a calculated one from the Alexandria database"}, "values": {"plasma_frequency_eV": 1.45, "rms_fermi_velocity_1e5_m_per_s": 2.26, "resistivity_times_mean_free_path_1e-16_ohm_m2": 58.5, "spin_polarisation_of_current_percent": -83}, "ground_state": {"method": "r²SCAN", "program": "dft", "energy_above_hull_meV_per_atom": 63, "magnetic_order": "ferromagnetic"}, "notes_on_the_results": {"notes": ["The mean plasma frequency is 0.43 eV for the majority spin and 1.38 eV for the minority spin, which add in squares. In these sums the two spins have 0.00 and 0.23 states per eV and atom. With one relaxation time, the current's spin polarisation is 83%, in favour of the minority spin."]}, "run_times": {"this_property": ["r²SCAN single point with band energies, 15 runs (17 atoms, 7×7×7 k-mesh, spin-polarised): from 11 s (bands at 23 k-points) to 58 s (bands at 320 k-points) on 16 vCPUs (AMD EPYC), summing to 8.6 min.", "BoltzTraP2, band interpolation and Boltzmann transport, 6 runs (17 atoms, 13 bands): from 5 s (23 irreducible k-points) to 53 s (2,203 irreducible k-points) on 4 vCPUs, summing to 85 s.", "Together these used 2.4 vCPU-hours."]}}